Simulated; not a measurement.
{"formula": "HgBeSe2", "space_group": "I-42d", "property": "band gap under pressure", "method": {"name": "r²SCAN, from cells of slightly less and more volume with the shape and atoms relaxed, at 0 K", "program": "dft", "known_error": "In our tests of r²SCAN on nine mostly stiff crystals without moments, the gap's dE/d ln V was on average 1.0 eV from the measured one and its dE/dP 7 meV per GPa, though a soft crystal's error per GPa can be many times that."}, "notes": ["The slopes leave out spin–orbit coupling, which can change them.", "The remaining notes are on the crystal's structure and ground state.", "The gap in r²SCAN is typically 20 to 30% too narrow, by our tests."], "values": {"gap_slope_with_pressure_meV_per_GPa": 46.0, "gap_slope_with_log_volume_eV": -2.91, "least_direct_gap_slope_with_log_volume_eV": -2.91, "hydrostatic_bulk_modulus_GPa": 63.2}, "structure": {"cell": {"a": 5.743, "c": 10.849}, "sites": [["Hg", "4a", 0, 0, 0], ["Be", "4b", 0, 0, 0.5], ["Se", "8d", 0.3128, 0.25, 0.125]], "relaxed_in": "r²SCAN", "starting_structure": "a calculated one from the Alexandria database"}, "ground_state": {"method": "r²SCAN", "program": "dft", "energy_above_hull_meV_per_atom": 30, "band_gap_eV": 1.37, "band_gap_with_spin_orbit_eV": 1.29, "magnetic_order": "none"}, "notes_on_the_results": {"notes": ["With 2% less and more volume (steps of 0.02 in ln V), and the shape and atoms relaxed, the pressure changes by +1.32 and −1.21 GPa, which is a bulk modulus of 63.2 GPa. Each 1% of volume changes a by 0.29% and c by 0.42%.", "The r²SCAN gap changes by +58 meV when squeezed and by −58 meV when stretched, so dE/d ln V is −2.91 eV and dE/dP is 46.0 meV per GPa.", "The gap stays direct, so the least direct gap has nearly the same slope."]}, "run_times": {"this_property": ["r²SCAN relaxation in a fixed cell, 5 runs (8 atoms, 245 k-points): from 15 s (1 step) to 29 s (3 steps) on 4 vCPUs (AMD EPYC), summing to 1.8 min.", "r²SCAN single point with band energies, 3 runs (8 atoms, 75 k-points, bands at 37 k-points): 12 to 13 s each on 4 vCPUs (AMD EPYC), summing to 38 s.", "Together these used 9.8 vCPU-minutes."]}}